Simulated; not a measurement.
{"formula": "K2InPuCl6", "space_group": "P2_1/c", "property": "magnetic ground state among collinear orders", "method": {"name": "r²SCAN+rVV10", "program": "dft", "known_error": "On compounds of Ce, Yb and the actinides in our tests, it told rightly whether a magnet has a net moment or is an antiferromagnet in 29 of 41, and gave moments to 30 of 43 that have no magnetic order."}, "notes": ["The moments are spins alone, and a site's is that within a sphere whose radius is about 0.4 of its atom's shortest bond.", "The values with spin–orbit coupling rest on a further run, with no atom moved and the spins started along c. All the others leave it out. A small change in an actinide's spin doesn't show that the coupling matters little.", "A partly filled 5f shell has several states in r²SCAN, and a calculation can end in one that is up to 0.1 eV per atom above the lowest, with another gap and another ranking of the magnetic orders.", "The moments on plutonium are the spins alone, without the orbital moment, which opposes the spin and is usually as large or larger. The real moments on plutonium, and their order, may be quite different, or they may vanish. With five 5f electrons plutonium's real moment is about 1 μB at most, and with six it is zero, so a larger spin here doesn't mean a larger real moment.", "r²SCAN puts the filled 5f levels of plutonium too high and the empty ones too low, so the real gap may be much wider than r²SCAN's, as it was by 1.5 to 2 eV in our tests of three dioxides.", "With spin–orbit coupling a gap in r²SCAN+rVV10 is usually too narrow, so it needn't be nearer the real one than the gap without."], "caution": "Some of these results are doubtful; see the notes after them.", "structure": {"cell": {"a": 7.347, "b": 8.091, "c": 12.214, "beta": 121.65}, "sites": [["K", "4e", 0.2004, 0.088, 0.7393], ["In", "2a", 0, 0, 0], ["Pu", "2d", 0.5, 0, 0.5], ["Cl", "4e", 0.1431, 0.1685, 0.4454], ["Cl", "4e", 0.2565, 0.7179, 0.4148], ["Cl", "4e", 0.4182, 0.0733, 0.2619]], "relaxed_in": "r²SCAN+rVV10", "starting_structure": "a calculated one from the Alexandria database"}, "values": {"magnetic_order": "ferromagnetic", "kind_of_order_is_decided_in_this_method": false, "net_moment_μB_per_formula_unit": 5.0, "magnetisation_T": 0.19, "site_moments_μB": {"Pu": 4.7}, "with_spin_orbit": {"sizes_of_spin_moments_μB": {"Pu": 4.53}, "net_spin_moment_μB_per_formula_unit": 4.85}, "without_it_on_the_same_k_points": {"sizes_of_spin_moments_μB": {"Pu": 4.7}, "net_spin_moment_μB_per_formula_unit": 5.0}, "list_of_orders": [{"order": "spins opposed in half of the Pu–Pu pairs at 7.33 Å and none at 7.35 Å", "energy_meV_per_magnetic_atom": -0.3}, {"order": "spins opposed in all of the Pu–Pu pairs at 7.33 Å and none at 7.35 Å", "energy_meV_per_magnetic_atom": -0.1}, {"order": "spins opposed in all of the Pu–Pu pairs at 7.33 Å and all at 7.35 Å", "energy_meV_per_magnetic_atom": -0.1}, {"order": "spins opposed in none of the Pu–Pu pairs at 7.33 Å and all at 7.35 Å", "energy_meV_per_magnetic_atom": 0.0}, {"order": "parallel spins", "energy_meV_per_magnetic_atom": 0}]}, "ground_state": {"method": "r²SCAN+rVV10", "program": "dft", "energy_above_hull_meV_per_atom": 64}, "notes_on_the_results": {"notes": ["By their coarse meshes of k-points, the list's energies can be several meV off.", "The magnetic order is undecided, since the lowest states are too close to rank with confidence. One of them has opposed spins and no net moment, and the values are for another. The spins lie 7.3 Å or more apart and hardly couple, so they would be paramagnetic at all but the lowest temperatures.", "This is the lowest state found from 11 collinear starts. The list's distances and energies, per Pu, are from rougher runs with fewer k-points, on the structure relaxed from parallel spins. With the full k-points, and relaxed only where that promised a gain, the best other state lies within 0.1 meV per Pu of it. The list leaves out further states, from +0.2 up."]}}